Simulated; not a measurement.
{"material": "amorphous Al₀.₉Si₀.₁O₁.₅₅ on SiGe", "family": "amorphous insulators on silicon, germanium and other cubic channels", "design": {"channel": "SiGe", "host": "Al", "guest": "Si", "share": 0.1, "nitrogen": 0}, "what": "one cell of amorphous Al₀.₉Si₀.₁O₁.₅₅", "formula": "Al44O76Si5", "method": "Quenched from the melt with the learned potential PET-MAD, which also gave the vibrations, and relaxed with its cell in r²SCAN (our DFT code). The gap with vibrations is from one snapshot, so its difference from the gap at rest is noisy. A gap is at Γ. It passes over one filled level for every 20 anions, and up to as many empty ones that are spread over fewer than ten atoms. Our DFT code is version 0.2.0, and VASP is version 6.6.1, in our patched build r10. PET-MAD gives forces in two ways, as the gradient of its energy and by a quicker direct prediction, which needn't agree with it. This cell was quenched with the gradient, and the glasses in the method's own check against measurements with the direct forces. The optical permittivity is from r²SCAN in VASP.", "check_against_measurements": {"summary": "This method failed its check, against internal photoemission from one group on 12 channels and photoemission from seven groups on silicon. Between channels, a change in the insulator's conduction edge over the channel's valence edge was 0.68 eV off (root mean square), where 0.5 was allowed and predicting no change gives 0.70. A change of insulator was 0.69 eV off for electrons, against 0.64, and 0.87 for holes, against 0.92. Without silica, both were about twice as far off as predicting no change. Against internal photoemission, the conduction edges of insulators other than silica lay 0.5 eV too low on silicon, on average, and 0.5 eV too high on germanium. Barriers for holes were 0.7 eV too high on average, and Al₂O₃'s and HfO₂'s on silicon 0.9 to 2.3 eV too high. Nine of the alloy channels weren't compared, SiGe among them. The channel's gap, which the barrier for electrons subtracts, is unchecked, as are the density, the permittivity and the bonds.", "properties": {}}, "caveats": ["By our own rule, a cell is partly crystallised if its cations' strongest Bragg peak is over half a perfect crystal's. Glassy ones have 0.15 to 0.4 of it, and some lie between.", "The hybrid's gaps of these glasses can miss those of real films by about 2 eV either way. Silica's is 9.9 eV against a measured 8.9 (Afanas'ev and Stesmans, 2000)."], "quench_ps": 13.8, "partly_crystallised": false, "density_g_cm3": 2.984, "optical_permittivity_zz": 2.671, "gap_ev": {"r2scan": 4.407, "hse06": 5.495, "dielectric_dependent_pbe0": 7.495, "dielectric_dependent_pbe0_with_vibrations": 7.166}, "cations": {"Al": {"anions_around": 4.477, "median_bond_angstrom": 1.81}, "Si": {"anions_around": 4.0, "median_bond_angstrom": 1.615}}, "largest_force_left_ev_angstrom": 0.026, "structure_from_learned_potential": {"lattice_angstrom": [[11.224, 0.0, 0.0], [0.0, 11.224, 0.0], [0.0, 0.0, 11.224]], "sites_fractional": [["O", 0.8708, 0.431, 0.4735], ["O", 0.632, 0.8608, 0.8706], ["Si", 0.5613, 0.7977, 0.9754], ["O", 0.2274, 0.6313, 0.5609], ["Al", 0.6161, 0.9978, 0.8018], ["O", 0.4611, 0.4882, 0.999], ["O", 0.7856, 0.9698, 0.1068], ["Al", 0.62, 0.5131, 0.956], ["Al", 0.9347, 0.4618, 0.6049], ["O", 0.3452, 0.4662, 0.1998], ["O", 0.064, 0.1926, 0.5206], ["O", 0.2018, 0.6209, 0.3075], ["Al", 0.1864, 0.5146, 0.1896], ["Al", 0.0809, 0.6857, 0.5523], ["O", 0.2969, 0.2933, 0.0215], ["Al", 0.3301, 0.4111, 0.9201], ["O", 0.3743, 0.4885, 0.4787], ["Si", 0.6517, 0.5876, 0.3116], ["O", 0.5585, 0.1485, 0.3102], ["Al", 0.9932, 0.1396, 0.3924], ["O", 0.4516, 0.6813, 0.6367], ["O", 0.6006, 0.6621, 0.9695], ["O", 0.4081, 0.8102, 0.9415], ["Al", 0.1111, 0.9768, 0.2201], ["O", 0.7402, 0.123, 0.4916], ["O", 0.0476, 0.6107, 0.1567], ["Al", 0.0372, 0.2708, 0.1998], ["O", 0.5343, 0.2988, 0.5127], ["O", 0.8098, 0.7444, 0.132], ["O", 0.3088, 0.8781, 0.5687], ["O", 0.1645, 0.9944, 0.0676], ["Al", 0.0816, 0.6234, 0.9922], ["Al", 0.8145, 0.727, 0.63], ["O", 0.6595, 0.4146, 0.8447], ["O", 0.8144, 0.8421, 0.527], ["O", 0.9188, 0.3955, 0.1593], ["Al", 0.7201, 0.0746, 0.0069], ["Al", 0.8538, 0.5861, 0.1216], ["O", 0.0711, 0.8375, 0.6043], ["O", 0.0801, 0.6036, 0.8213], ["Al", 0.0895, 0.738, 0.2719], ["O", 0.779, 0.0398, 0.8653], ["Al", 0.9163, 0.6217, 0.8106], ["O", 0.1644, 0.7619, 0.9996], ["O", 0.1242, 0.3782, 0.8736], ["O", 0.9664, 0.8991, 0.9378], ["Al", 0.4008, 0.1067, 0.3106], ["O", 0.9164, 0.0204, 0.6717], ["Al", 0.5811, 0.5875, 0.5955], ["O", 0.2293, 0.5521, 0.0165], ["Al", 0.9632, 0.8723, 0.4856], ["O", 0.5614, 0.8699, 0.5172], ["Al", 0.3093, 0.7061, 0.0162], ["Al", 0.191, 0.9206, 0.6619], ["O", 0.4969, 0.2702, 0.1074], ["O", 0.4991, 0.4707, 0.6699], ["O", 0.741, 0.4825, 0.0509], ["O", 0.6841, 0.0027, 0.6614], ["O", 0.9459, 0.6297, 0.6132], ["O", 0.2846, 0.497, 0.776], ["O", 0.0578, 0.135, 0.8305], ["Al", 0.0248, 0.141, 0.6772], ["Al", 0.7975, 0.3388, 0.7854], ["O", 0.9283, 0.2585, 0.3192], ["O", 0.312, 0.1439, 0.1835], ["O", 0.1891, 0.8697, 0.3081], ["Al", 0.3568, 0.5498, 0.6402], ["Al", 0.3097, 0.6245, 0.4194], ["O", 0.0872, 0.4426, 0.6429], ["O", 0.5666, 0.5166, 0.215], ["O", 0.0133, 0.8555, 0.1822], ["Al", 0.0305, 0.2571, 0.9141], ["Si", 0.4009, 0.3404, 0.4735], ["O", 0.7895, 0.5496, 0.2744], ["Al", 0.2268, 0.1405, 0.0477], ["Al", 0.3622, 0.9494, 0.8661], ["Al", 0.3107, 0.9018, 0.404], ["O", 0.4385, 0.3059, 0.8459], ["O", 0.8709, 0.4775, 0.7526], ["O", 0.4607, 0.9494, 0.745], ["O", 0.5771, 0.8655, 0.0991], ["Si", 0.4494, 0.5425, 0.1384], ["O", 0.4013, 0.6765, 0.1346], ["O", 0.8698, 0.775, 0.7712], ["Al", 0.4527, 0.8407, 0.6238], ["Al", 0.6981, 0.956, 0.4974], ["O", 0.923, 0.6148, 0.9711], ["Al", 0.7795, 0.1332, 0.6502], ["Al", 0.2205, 0.1603, 0.5309], ["O", 0.7002, 0.6399, 0.6685], ["O", 0.2915, 0.0689, 0.426], ["O", 0.4315, 0.9494, 0.3124], ["Al", 0.4537, 0.1997, 0.9681], ["O", 0.0182, 0.7359, 0.4136], ["O", 0.6985, 0.3223, 0.3123], ["O", 0.1777, 0.0711, 0.6515], ["O", 0.3061, 0.2846, 0.5654], ["O", 0.5764, 0.098, 0.9309], ["O", 0.1621, 0.3636, 0.2211], ["O", 0.8939, 0.2489, 0.6827], ["O", 0.8778, 0.302, 0.9203], ["Al", 0.555, 0.3439, 0.7448], ["Al", 0.64, 0.2241, 0.4254], ["Al", 0.8977, 0.8639, 0.0785], ["O", 0.0762, 0.215, 0.0554], ["Al", 0.3257, 0.3059, 0.1893], ["O", 0.6771, 0.2457, 0.7144], ["O", 0.395, 0.7505, 0.3963], ["O", 0.6236, 0.7265, 0.2839], ["O", 0.216, 0.9041, 0.8192], ["O", 0.7314, 0.2126, 0.0909], ["O", 0.9604, 0.9919, 0.3983], ["O", 0.0874, 0.1237, 0.2639], ["Al", 0.1217, 0.9056, 0.9484], ["Al", 0.6172, 0.2442, 0.1992], ["O", 0.6766, 0.9263, 0.3374], ["O", 0.3767, 0.2842, 0.3423], ["Al", 0.8795, 0.9346, 0.8036], ["Al", 0.8433, 0.3942, 0.3264], ["Al", 0.814, 0.3442, 0.0551], ["Al", 0.6992, 0.852, 0.1978], ["Si", 0.1366, 0.4765, 0.7709], ["Al", 0.5332, 0.8375, 0.3612], ["O", 0.615, 0.563, 0.4461], ["O", 0.3425, 0.0832, 0.9439]]}, "structure_after_r2scan": {"lattice_angstrom": [[11.476, 0.273, 0.084], [0.273, 10.904, -0.223], [0.084, -0.223, 11.322]], "sites_fractional": [["O", 0.8414, 0.4221, 0.5038], ["O", 0.6288, 0.8572, 0.8746], ["Si", 0.5606, 0.8057, 0.9827], ["O", 0.2281, 0.6412, 0.5788], ["Al", 0.621, 0.9923, 0.8012], ["O", 0.4709, 0.4878, 0.0053], ["O", 0.7865, 0.9619, 0.1034], ["Al", 0.6219, 0.5148, 0.9656], ["Al", 0.9334, 0.4687, 0.6099], ["O", 0.3416, 0.4722, 0.1995], ["O", 0.0564, 0.1988, 0.5117], ["O", 0.1959, 0.6192, 0.3439], ["Al", 0.19, 0.514, 0.2252], ["Al", 0.0816, 0.6938, 0.5532], ["O", 0.3021, 0.2991, 0.018], ["Al", 0.3407, 0.4186, 0.9202], ["O", 0.3757, 0.4895, 0.4875], ["Si", 0.6431, 0.5822, 0.3124], ["O", 0.5533, 0.1446, 0.3019], ["Al", 0.99, 0.1509, 0.3802], ["O", 0.4458, 0.6858, 0.6373], ["O", 0.6039, 0.6667, 0.9893], ["O", 0.4126, 0.8117, 0.9454], ["Al", 0.1173, 0.9771, 0.2066], ["O", 0.7316, 0.1157, 0.4891], ["O", 0.0907, 0.6171, 0.158], ["Al", 0.0381, 0.2832, 0.187], ["O", 0.5209, 0.2849, 0.5141], ["O", 0.8172, 0.737, 0.1476], ["O", 0.3088, 0.8926, 0.565], ["O", 0.1742, 0.9942, 0.0594], ["Al", 0.1008, 0.6165, 0.9937], ["Al", 0.8176, 0.7284, 0.6356], ["O", 0.6626, 0.4234, 0.845], ["O", 0.8136, 0.8386, 0.5279], ["O", 0.9336, 0.4064, 0.1282], ["Al", 0.7209, 0.068, 0.0048], ["Al", 0.8532, 0.5718, 0.1232], ["O", 0.0722, 0.8484, 0.6175], ["O", 0.0804, 0.5807, 0.8277], ["Al", 0.0953, 0.7478, 0.2816], ["O", 0.7805, 0.0334, 0.8622], ["Al", 0.9239, 0.6254, 0.8292], ["O", 0.1723, 0.7598, 0.9881], ["O", 0.1119, 0.3335, 0.8338], ["O", 0.9733, 0.8923, 0.9448], ["Al", 0.3967, 0.1091, 0.3064], ["O", 0.9103, 0.0143, 0.6467], ["Al", 0.5804, 0.5916, 0.5983], ["O", 0.2547, 0.5514, 0.9841], ["Al", 0.9548, 0.8978, 0.507], ["O", 0.5581, 0.8682, 0.5146], ["Al", 0.3156, 0.7049, 0.0105], ["Al", 0.1927, 0.9293, 0.6638], ["O", 0.493, 0.2692, 0.1119], ["O", 0.503, 0.4756, 0.6753], ["O", 0.7416, 0.4807, 0.0538], ["O", 0.6788, 0.004, 0.66], ["O", 0.9495, 0.6317, 0.6009], ["O", 0.2806, 0.4727, 0.7647], ["O", 0.0188, 0.0857, 0.8241], ["Al", 0.014, 0.1375, 0.6614], ["Al", 0.7982, 0.3446, 0.7831], ["O", 0.9301, 0.2835, 0.3112], ["O", 0.3124, 0.1433, 0.1784], ["O", 0.1953, 0.8738, 0.2993], ["Al", 0.3565, 0.5499, 0.6486], ["Al", 0.3118, 0.632, 0.4399], ["O", 0.0838, 0.4379, 0.6299], ["O", 0.5589, 0.5077, 0.2194], ["O", 0.0188, 0.857, 0.1816], ["Al", 0.021, 0.2305, 0.9009], ["Si", 0.3935, 0.337, 0.4749], ["O", 0.7813, 0.5346, 0.2809], ["Al", 0.2336, 0.1436, 0.0433], ["Al", 0.3668, 0.9452, 0.8632], ["Al", 0.3094, 0.9068, 0.3994], ["O", 0.4496, 0.3074, 0.8485], ["O", 0.8727, 0.4864, 0.7597], ["O", 0.4641, 0.9487, 0.7446], ["O", 0.5782, 0.8808, 0.1043], ["Si", 0.4463, 0.5458, 0.1428], ["O", 0.3932, 0.6834, 0.1381], ["O", 0.879, 0.7768, 0.7751], ["Al", 0.4494, 0.8468, 0.6185], ["Al", 0.6935, 0.9473, 0.4988], ["O", 0.9388, 0.6215, 0.988], ["Al", 0.7741, 0.1304, 0.6429], ["Al", 0.2091, 0.1693, 0.5274], ["O", 0.6973, 0.6513, 0.6617], ["O", 0.2819, 0.0768, 0.4177], ["O", 0.4304, 0.9491, 0.3126], ["Al", 0.4562, 0.2006, 0.9679], ["O", 0.024, 0.7583, 0.4217], ["O", 0.6906, 0.3137, 0.3224], ["O", 0.1684, 0.086, 0.652], ["O", 0.2959, 0.2894, 0.5617], ["O", 0.5817, 0.0995, 0.9312], ["O", 0.1655, 0.3599, 0.2233], ["O", 0.8915, 0.2445, 0.6829], ["O", 0.8731, 0.2901, 0.9137], ["Al", 0.5605, 0.3492, 0.75], ["Al", 0.6281, 0.2112, 0.4236], ["Al", 0.9039, 0.8508, 0.0816], ["O", 0.083, 0.2161, 0.04], ["Al", 0.3325, 0.3068, 0.1839], ["O", 0.6817, 0.2524, 0.7093], ["O", 0.3943, 0.7509, 0.3974], ["O", 0.6174, 0.7213, 0.2746], ["O", 0.2239, 0.9078, 0.8158], ["O", 0.731, 0.2136, 0.0924], ["O", 0.955, 0.0045, 0.4026], ["O", 0.0765, 0.1278, 0.2489], ["Al", 0.1249, 0.9047, 0.942], ["Al", 0.6137, 0.2447, 0.2002], ["O", 0.6733, 0.9212, 0.3402], ["O", 0.3733, 0.2872, 0.3398], ["Al", 0.9076, 0.9526, 0.8079], ["Al", 0.8194, 0.3925, 0.3583], ["Al", 0.8181, 0.3379, 0.052], ["Al", 0.6999, 0.8518, 0.1977], ["Si", 0.1365, 0.4516, 0.7588], ["Al", 0.5319, 0.8367, 0.3599], ["O", 0.6068, 0.5634, 0.4461], ["O", 0.3488, 0.0855, 0.9399]]}, "run_times": ["r²SCAN and HSE06 on the channel's crystal in our DFT code (8 atoms): 40 s on 16 vCPUs (AMD EPYC).", "melt and quench of the insulator on the channel with PET-MAD, 10 runs (247 atoms): 710 to 1,237 s each on 16 vCPUs (AMD EPYC, Intel Xeon).", "r²SCAN relaxation of the stack in our DFT code, 10 runs (247 atoms): 106 to 240 s each on 16 vCPUs (AMD EPYC).", "melt, quench and vibrations of the glass with PET-MAD, on its energy's gradient, 6 runs (125 atoms): 4,463 to 4,611 s each on 4 vCPUs (AMD EPYC).", "r²SCAN relaxation of the glass in our DFT code, 6 runs (125 atoms): 143 to 1,448 s each on 16 vCPUs (AMD EPYC, Intel Xeon).", "levels of the glass in our DFT code, once with HSE06 and twice with dielectric-dependent PBE0, 6 runs (125 atoms): 157 to 767 s each on 16 vCPUs (AMD EPYC, Intel Xeon)."]}